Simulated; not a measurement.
{"formula": "Ti4MnSb2", "space_group": "I4/mcm", "property": "Bader charges", "method": {"name": "r²SCAN, with Bader's analysis of the density", "program": "our DFT code", "known_error": "In our tests on over 100 crystals, our DFT code's and VASP's mean charges of an element differed by 0.01 e in the median, and by about 0.3 e at most, in perchlorates, where our DFT code's match a calculation with all the electrons."}, "notes": ["A Bader charge is not an oxidation state: in a salt it's usually smaller, and in an alloy it also counts how the atoms share the space.", "Our own script averages the atoms' charges, and gives any maximum of the density on a bond between two like atoms of a non-metal or metalloid to those atoms.", "Electrons between the atoms, as in an electride, count as an atom's unless the density has a maximum there.", "The values leave out spin–orbit coupling.", "The remaining notes are on the crystal's structure and ground state.", "r²SCAN can give a metal moments that are too large, or that the real one lacks, and can choose the wrong order."], "values": {"mean_charges_e": {"Ti": 1.11, "Mn": -1.65, "Sb": -1.39}, "mean_basin_volumes_Å3": {"Ti": 12.2, "Mn": 18.8, "Sb": 33.0}}, "structure": {"cell": {"a": 10.359, "c": 4.985}, "sites": [["Ti", "16k", 0.0826, 0.2022, 0], ["Mn", "4a", 0, 0, 0.25], ["Sb", "8h", 0.1448, 0.6448, 0]], "relaxed_in": "r²SCAN", "starting_structure": "a calculated one, made by putting other elements into a structure from the Materials Project or the Crystallography Open Database and relaxing it with the learned potential PET-OMat"}, "ground_state": {"method": "r²SCAN", "program": "our DFT code", "energy_above_hull_meV_per_atom": 24, "magnetic_order": "ferrimagnetic"}, "run_times": {"this_property": ["Our DFT code, r²SCAN single point with Bader charges (14 atoms, 320 k-points, spin-polarised): 41 s on 16 vCPUs (AMD EPYC)."]}}